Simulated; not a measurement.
{"reaction": "MoCl2(OH)3 → MoCl2(OH)2 + OH", "what": "Loss of OH from dichlorotrihydroxomolybdenum as a radical, in the gas", "ligands": {"OH": "hydroxo"}, "about": "Each species is calculated as one uncharged molecule in vacuum, in its lowest form found, whatever its form in a real solid, liquid or vapour. Molecules are chosen to fill series, and some have never been made.", "series": ["Loss of X from MoCl2X3 as a radical, in the gas", "Loss of OH from Mo(OH)ₙCl₅₋ₙ as a radical, in the gas"], "method": {"program": "The DFT code, in Gaussian basis sets, with all electrons and scalar relativity (X2C).", "structures": "Shapes, conformers and spins were searched with the learned potential OrbMol-v2. The lowest few of each spin were then relaxed in PBE0-D3(BJ), which also gave the harmonic vibrations. That used x2c-TZVPPall on C and H, and the energies' basis on other atoms.", "energies": "Single points on those structures, each with a search for lower electronic states, in x2c-TZVPPall (quadruple zeta from K on) with added diffuse functions, and with no counterpoise correction. Open shells are unrestricted, and so is a singlet where that lowers it. Each species has the spin that is lowest in ωB97M-V, which is the main method. ωB97M(2) is a double hybrid. Its second-order term can fail badly for a partly filled d shell, above all in the first row.", "CCSD(T)": "On restricted Hartree–Fock orbitals, in x2c-TZVPPall, plus MP2's change on going to x2c-QZVPPall with added diffuse functions. Hf to Hg instead have cc-pwCVTZ-PP and cc-pwCVQZ-PP, with core potentials. The valence is correlated, with any shells just under it, and the rest is frozen. It isn't extrapolated to a complete basis.", "thermal_terms": "An ideal gas at 1 bar, of rigid rotors with PBE0-D3(BJ)'s unscaled harmonic vibrations. The entropy of modes under about 100 cm⁻¹ is damped by Grimme's formula. Only one conformer counts, so entropies and free energies of floppy molecules are rough. All the methods share these terms, and the spin–orbit shift.", "charges_and_bond_orders": "Intrinsic charges and spin populations come from the DFT code's own form of intrinsic atomic orbitals, and bond orders are Wiberg–Mayer indices in similar orbitals.", "spin_orbit_coupling": "Its shift is that of self-consistent two-component PBE0, in a triple-zeta basis with spin–orbit core potentials on heavy atoms. A light degenerate radical has its first-order lowering instead, and a free F, Cl or Br atom has its hydride's shift plus that lowering (an atom's from the DFT code's built-in PBE atom)."}, "check_against_measurements": "This reaction counts as unchecked, as the check had too few cases like it. On 30 measured transition metals' bond enthalpies (nearly all to F, Cl or methyl, and none of them to Zr or Hf), ωB97M-V is off by a mean of 18 kJ/mol (4.8%), and passes the marks that were set beforehand.", "check_of_the_search": "Of 139 random reactions that were searched again, with 2.5 times the effort and other random starts, 0 of 263 species and 2 of 32 saddles came out over 4 kJ/mol lower. The largest fall in a barrier was 41 kJ/mol (13%). The reaction enthalpies moved by a mean of 0.1 kJ/mol (0.04%). That leaves out 1 whose repeat hadn't ended.", "products_less_reactants": {"enthalpy_at_298_K_kJ_per_mol": {"ωB97M-V": 283.8, "PBE0-D3(BJ)": 285.8, "r²SCAN-D4": 310.9, "ωB97M(2)": 302.7, "CCSD(T)": 293.9}, "agreement": "The 5 values agree on its sign. They span 27 kJ/mol, or 10% of ωB97M-V's.", "its_parts_kJ_per_mol": {"ωB97M-V electronic energy": 294.0, "spin–orbit shift": -0.8, "PBE0-D3(BJ) zero-point energy": -14.9, "heating to 298 K": 5.4}, "PBE0-D3(BJ)_entropy_at_298_K_J_per_mol_K": 165, "ωB97M-V_Gibbs_energy_at_1_bar_kJ_per_mol": {"298 K": 235, "500 K": 202, "700 K": 169}, "D3(BJ)_dispersion's_part_of_PBE0's_value_kJ_per_mol": 6.1}, "the_broken_bond_in_PBE0-D3(BJ)": {"ligand": "OH", "distances_Å": {"Mo–O": 1.856}, "bond_order": 1.03, "relaxed_force_constant_N_per_m": 419, "ligand's_intrinsic_charge_e": -0.29, "ligand's_Bader_charge_e": -0.45, "electronic_energy_to_part_the_unrelaxed_fragments_kJ_per_mol": 396, "their_relaxation_afterwards_kJ_per_mol": {"the rest": -100, "the ligand": 0}}, "ceilings_on_the_rate": {"method": "A rough ceiling, as no path was searched: the equilibrium constant, times the rate at which the two products would rejoin if every collision of hard spheres 5 Å across did so, and at most kT/h. A barrier to rejoining, a change of spin or the need to line up makes the real rate lower, perhaps by powers of ten. It's the forward rate alone, in the high-pressure limit, so a small molecule at a reactor's pressure can be far slower, and a surface far faster. The rates aren't checked against measurements, and an error of 10 kJ/mol changes one 8-fold at 300 °C. The methods share their entropies, whose error can be tenfold too, and isn't in the spread.", "200 °C": {"log10_of_the_rate_per_s": {"ωB97M-V": -12.8, "PBE0-D3(BJ)": -13.0, "r²SCAN-D4": -15.7, "ωB97M(2)": -14.8, "CCSD(T)": -13.9}, "spread_across_methods_in_powers_of_ten": 3.0, "in_ωB97M-V": {"set_by": "the products' parting", "ΔH_kJ_per_mol": 284, "log10_of_the_prefactor_of_exp(−ΔH/RT)_per_s": 18.5}}, "300 °C": {"log10_of_the_rate_per_s": {"ωB97M-V": -7.3, "PBE0-D3(BJ)": -7.5, "r²SCAN-D4": -9.8, "ωB97M(2)": -9.1, "CCSD(T)": -8.3}, "spread_across_methods_in_powers_of_ten": 2.5, "in_ωB97M-V": {"set_by": "the products' parting", "ΔH_kJ_per_mol": 283, "log10_of_the_prefactor_of_exp(−ΔH/RT)_per_s": 18.4}}, "400 °C": {"log10_of_the_rate_per_s": {"ωB97M-V": -3.6, "PBE0-D3(BJ)": -3.7, "r²SCAN-D4": -5.7, "ωB97M(2)": -5.0, "CCSD(T)": -4.3}, "spread_across_methods_in_powers_of_ten": 2.1, "in_ωB97M-V": {"set_by": "the products' parting", "ΔH_kJ_per_mol": 282, "log10_of_the_prefactor_of_exp(−ΔH/RT)_per_s": 18.3}}}, "species": [{"species": "MoCl2(OH)3", "name": "dichlorotrihydroxomolybdenum", "formula": "H3Cl2MoO3", "spin": "doublet", "⟨S²⟩_in_ωB97M-V": 0.754, "starts_relaxed": {"by the learned potential": 32, "by DFT, until clearly higher": 4}, "in_PBE0-D3(BJ)": {"bonds_to_the_centre": [{"ligand": "Cl", "count": 1, "distances_Å": {"Mo–Cl": 2.407}, "bond_order": 0.58, "relaxed_force_constant_N_per_m": 124, "ligand's_intrinsic_charge_e": -0.51}, {"ligand": "Cl", "count": 1, "distances_Å": {"Mo–Cl": 2.271}, "bond_order": 0.9, "relaxed_force_constant_N_per_m": 237, "ligand's_intrinsic_charge_e": -0.32}, {"ligand": "OH", "count": 2, "distances_Å": {"Mo–O": 1.841}, "bond_order": 1.04, "relaxed_force_constant_N_per_m": 390, "ligand's_intrinsic_charge_e": -0.27}, {"ligand": "OH", "count": 1, "distances_Å": {"Mo–O": 1.856}, "bond_order": 1.03, "relaxed_force_constant_N_per_m": 419, "ligand's_intrinsic_charge_e": -0.29}], "angles_degrees": {"Cl–Mo–Cl": [179], "Cl–Mo–O": [85, 87, 94, 95], "O–Mo–O": [113, 131]}, "centre's_charge_e": {"intrinsic": 1.66, "Bader": 2.49}, "centre's_intrinsic_spin_population": 0.9, "dipole_moment_D": 2.11, "highest_filled_level_eV": -7.36, "orbital_gap_eV": 2.95, "zero_point_energy_kJ_per_mol": 114.8, "entropy_at_298_K_J_per_mol_K": 401, "strongest_harmonic_infrared_bands_[cm⁻¹,km/mol]": [[388, 140], [447, 207], [631, 518], [883, 143], [3842, 333]], "atoms_Å": "Mo 0.000 0.000 0.000; Cl 0.939 -0.810 -2.063; Cl -0.863 0.770 1.955; O 0.584 1.650 -0.570; H 1.232 1.705 -1.281; O 0.900 -1.407 0.773; H 1.599 -1.851 0.283; O -1.655 -0.476 -0.693; H -1.588 -0.858 -1.578"}}, {"species": "MoCl2(OH)2", "name": "dichlorodihydroxomolybdenum", "formula": "H2Cl2MoO2", "spin": "triplet", "⟨S²⟩_in_ωB97M-V": 2.009, "spins_tried": ["singlet", "triplet"], "electronic_energies_of_other_low_spins_over_this_one_kJ_per_mol": {"broken-symmetry singlet (a mixture of spins, with ⟨S²⟩ = 1.00 in ωB97M-V)": {"ωB97M-V": 33.7, "PBE0-D3(BJ)": 34.8, "r²SCAN-D4": 38.0, "ωB97M(2)": 34.0}}, "starts_relaxed": {"by the learned potential": 66, "by DFT, until clearly higher": 12}, "in_PBE0-D3(BJ)": {"bonds_to_the_centre": [{"ligand": "Cl", "count": 1, "distances_Å": {"Mo–Cl": 2.261}, "bond_order": 0.9, "relaxed_force_constant_N_per_m": 254, "ligand's_intrinsic_charge_e": -0.38}, {"ligand": "Cl", "count": 1, "distances_Å": {"Mo–Cl": 2.273}, "bond_order": 0.93, "relaxed_force_constant_N_per_m": 241, "ligand's_intrinsic_charge_e": -0.37}, {"ligand": "OH", "count": 2, "distances_Å": {"Mo–O": 1.861}, "bond_order": 1.0, "relaxed_force_constant_N_per_m": 414, "ligand's_intrinsic_charge_e": -0.33}], "angles_degrees": {"Cl–Mo–Cl": [104], "Cl–Mo–O": [98, 118], "O–Mo–O": [115]}, "centre's_charge_e": {"intrinsic": 1.41, "Bader": 2.09}, "centre's_intrinsic_spin_population": 1.8, "dipole_moment_D": 1.69, "highest_filled_level_eV": -6.83, "orbital_gap_eV": 4.11, "zero_point_energy_kJ_per_mol": 77.4, "entropy_at_298_K_J_per_mol_K": 382, "strongest_harmonic_infrared_bands_[cm⁻¹,km/mol]": [[393, 89], [456, 150], [722, 413], [772, 97], [3817, 210]], "atoms_Å": "Mo 0.000 0.000 0.000; Cl -1.165 -1.760 -0.811; Cl -1.474 1.727 -0.111; O 1.338 0.726 -1.070; H 1.187 1.581 -1.488; O 0.332 0.055 1.830; H -0.147 0.692 2.372"}}, {"species": "OH", "name": "hydroxyl radical", "formula": "HO", "smiles": "[OH]", "spin": "doublet", "⟨S²⟩_in_ωB97M-V": 0.753}], "run_times": ["search over shapes, conformers and spins, with the learned potential OrbMol-v2, 3 runs (2 to 9 atoms): 14 to 61 s each on 4 vCPUs (AMD EPYC, Intel Xeon).", "PBE0-D3(BJ) relaxations and vibrations, in the DFT code, 3 runs (2 to 9 atoms): 5 to 2,597 s each on 4 vCPUs (AMD EPYC).", "single points in four functionals, with PBE0's charges and bond orders, in the DFT code, 4 runs (2 to 9 atoms): 8 to 167 s each on 4 vCPUs (AMD EPYC).", "PBE0 single points without and with spin–orbit coupling, in the DFT code, 3 runs (2 to 9 atoms): 4 to 68 s each on 4 vCPUs (AMD EPYC).", "CCSD(T) in a triple-zeta basis, and MP2 in a quadruple-zeta one, in the DFT code (9 atoms): 632 s on 16 vCPUs (AMD EPYC).", "CCSD(T) in a triple-zeta basis, and MP2 in a quadruple-zeta one, in the DFT code (7 atoms): 307 s on 8 vCPUs (AMD EPYC).", "CCSD(T) in a triple-zeta basis, and MP2 in a quadruple-zeta one, in the DFT code (2 atoms): 3 s on 4 vCPUs (AMD EPYC).", "PBE0-D3(BJ) single points of the two unrelaxed fragments, in the DFT code (7 atoms): 11 s on 4 vCPUs (AMD EPYC)."]}